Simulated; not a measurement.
{"material": "amorphous Ge₂Sm₂O₇ on GaN", "family": "amorphous insulators on GaN and silicon carbide", "design": {"channel": "GaN", "host": "Sm", "guest": "Ge", "share": 0.5, "nitrogen": 0}, "what": "one periodic stack of amorphous Ge₂Sm₂O₇ and GaN(0001), with two interfaces", "formula": "Ga120Sm20Ge20H18N120O79", "method": "Quenched from the melt with the learned potential PET-MAD, and partly relaxed in r²SCAN (our DFT code) with the channel's inner planes held. The barriers use this stack's line-up, HSE06 edges for the channel, and dielectric-dependent PBE0 edges for the vibrating glass. The channel is two mirrored halves, whose backs are capped with hydrogen and face each other across a gap.", "check_against_measurements": {"summary": "Barriers for holes were compared with 18 photoemission values from three groups, mostly of simple oxides on GaN. A change of insulator within one group's values was 0.63 eV off, against 1.03 eV for predicting no change, but among the metal oxides alone it was hardly better than predicting no change. Barriers for electrons failed the same check (1.6 eV off, no better than no change), and oxynitrides, the interface's own dipole and the other properties are unchecked.", "properties": {"barrier for holes": {"bar": "missed, with an error in a change of 0.63 eV, where 0.5 was allowed and predicting no change gives 1.03", "least_change_taken_as_resolved": "0.65 eV"}}, "failed": {"barrier for electrons": "an error in a change of 1.63 eV, against a bar of 0.50 and 1.60 for predicting no change"}}, "known_limit": "Against 12 measured cases on GaN and SiC, ten of this method's conduction edges were within about 0.8 eV, as often high as low. MgO's was about 3 eV too low, and that of an oxide of Al and Ti 1.5 eV too high. So a change in the barrier for electrons between insulators was no better than predicting none. Where our DFT code holds a lanthanide's 4f shell in the core, it uses pslibrary's PAW files with an added f projector. That projector was set by agreement with VASP, so a repeat in VASP isn't wholly independent.", "caveats": ["The learned potential treated Sm as Y. DFT has Sm with its 4f shell in the core, so the edges leave out any 4f levels.", "By our own rule, a cell is partly crystallised if its cations' strongest Bragg peak is over half a perfect crystal's. Glassy ones have 0.15 to 0.4 of it, and some lie between.", "The hybrid's gaps of these glasses can miss those of real films by about 2 eV either way. Silica's is 9.9 eV against a measured 8.9 (Afanas'ev and Stesmans, 2000), and MgO's barriers on GaN are 2.3 eV for holes and 0.1 for electrons, against a measured 1.2 and 2.8 (Supardan and colleagues, 2019)."], "quench_ps": 14.1, "partly_crystallised": false, "strongest_bragg_peak_of_the_cations": 0.218, "barriers_ev": {"electrons": 1.256, "holes": 1.375}, "r2scan_gap_at_one_k_point_ev": 2.418, "largest_force_left_ev_angstrom": 0.477, "structure_from_learned_potential": {"lattice_angstrom": [[9.567, 5.524, 0.0], [-9.567, 5.524, 0.0], [0.0, 0.0, 46.584]], "sites_fractional": [["Ga", 0.001, 0.5018, 0.6035], ["Ga", 0.1662, 0.8361, 0.6008], ["Ga", 0.9999, 0.003, 0.598], ["Ga", 0.1742, 0.3378, 0.602], ["Ga", 0.3338, 0.6781, 0.6049], ["Ga", 0.333, 0.1686, 0.6003], ["Ga", 0.5064, 0.5057, 0.6041], ["Ga", 0.67, 0.8378, 0.6014], ["Ga", 0.5012, 0.0027, 0.6036], ["Ga", 0.6683, 0.3404, 0.602], ["Ga", 0.8388, 0.6683, 0.6026], ["Ga", 0.8323, 0.1704, 0.6001], ["N", 0.166, 0.6689, 0.5888], ["N", 0.3357, 0.0017, 0.5886], ["N", 0.1688, 0.1708, 0.5867], ["N", 0.341, 0.512, 0.5905], ["N", 0.5018, 0.8375, 0.5891], ["N", 0.4991, 0.3372, 0.5886], ["N", 0.6711, 0.6702, 0.5894], ["N", 0.833, 0.0043, 0.5872], ["N", 0.6644, 0.1703, 0.5887], ["N", 0.8369, 0.5013, 0.5879], ["N", 0.9997, 0.8339, 0.5871], ["N", 0.0034, 0.3359, 0.589], ["Ga", 0.1666, 0.6663, 0.5469], ["Ga", 0.334, 0.0, 0.5465], ["Ga", 0.1673, 0.1678, 0.5456], ["Ga", 0.3353, 0.5027, 0.5477], ["Ga", 0.4995, 0.8335, 0.5471], ["Ga", 0.5002, 0.3344, 0.5466], ["Ga", 0.6673, 0.6667, 0.5471], ["Ga", 0.8327, 0.0003, 0.5457], ["Ga", 0.6656, 0.167, 0.5467], ["Ga", 0.8343, 0.5001, 0.5466], ["Ga", 0.9995, 0.8323, 0.5458], ["Ga", 0.0009, 0.3342, 0.5469], ["N", 0.0, 0.5, 0.5328], ["N", 0.1667, 0.8333, 0.5328], ["N", 0.0, 0.0, 0.5328], ["N", 0.1667, 0.3333, 0.5328], ["N", 0.3333, 0.6667, 0.5328], ["N", 0.3333, 0.1667, 0.5328], ["N", 0.5, 0.5, 0.5328], ["N", 0.6667, 0.8333, 0.5328], ["N", 0.5, 0.0, 0.5328], ["N", 0.6667, 0.3333, 0.5328], ["N", 0.8333, 0.6667, 0.5328], ["N", 0.8333, 0.1667, 0.5328], ["Ga", 0.0, 0.5, 0.4908], ["Ga", 0.1667, 0.8333, 0.4908], ["Ga", 0.0, 0.0, 0.4908], ["Ga", 0.1667, 0.3333, 0.4908], ["Ga", 0.3333, 0.6667, 0.4908], ["Ga", 0.3333, 0.1667, 0.4908], ["Ga", 0.5, 0.5, 0.4908], ["Ga", 0.6667, 0.8333, 0.4908], ["Ga", 0.5, 0.0, 0.4908], ["Ga", 0.6667, 0.3333, 0.4908], ["Ga", 0.8333, 0.6667, 0.4908], ["Ga", 0.8333, 0.1667, 0.4908], ["N", 0.1667, 0.6667, 0.4771], ["N", 0.3333, 1.0, 0.4771], ["N", 0.1667, 0.1667, 0.4771], ["N", 0.3333, 0.5, 0.4771], ["N", 0.5, 0.8333, 0.4771], ["N", 0.5, 0.3333, 0.4771], ["N", 0.6667, 0.6667, 0.4771], ["N", 0.8333, 1.0, 0.4771], ["N", 0.6667, 0.1667, 0.4771], ["N", 0.8333, 0.5, 0.4771], ["N", 0.0, 0.8333, 0.4771], ["N", 1.0, 0.3333, 0.4771], ["Ga", 0.1667, 0.6667, 0.435], ["Ga", 0.3333, 1.0, 0.435], ["Ga", 0.1667, 0.1667, 0.435], ["Ga", 0.3333, 0.5, 0.435], ["Ga", 0.5, 0.8333, 0.435], ["Ga", 0.5, 0.3333, 0.435], ["Ga", 0.6667, 0.6667, 0.435], ["Ga", 0.8333, 1.0, 0.435], ["Ga", 0.6667, 0.1667, 0.435], ["Ga", 0.8333, 0.5, 0.435], ["Ga", 0.0, 0.8333, 0.435], ["Ga", 1.0, 0.3333, 0.435], ["N", 0.0, 0.5, 0.4213], ["N", 0.1667, 0.8333, 0.4213], ["N", 0.0, 0.0, 0.4213], ["N", 0.1667, 0.3333, 0.4213], ["N", 0.3333, 0.6667, 0.4213], ["N", 0.3333, 0.1667, 0.4213], ["N", 0.5, 0.5, 0.4213], ["N", 0.6667, 0.8333, 0.4213], ["N", 0.5, 0.0, 0.4213], ["N", 0.6667, 0.3333, 0.4213], ["N", 0.8333, 0.6667, 0.4213], ["N", 0.8333, 0.1667, 0.4213], ["Ga", 0.0, 0.5, 0.3793], ["Ga", 0.1667, 0.8333, 0.3793], ["Ga", 0.0, 0.0, 0.3793], ["Ga", 0.1667, 0.3333, 0.3793], ["Ga", 0.3333, 0.6667, 0.3793], ["Ga", 0.3333, 0.1667, 0.3793], ["Ga", 0.5, 0.5, 0.3793], ["Ga", 0.6667, 0.8333, 0.3793], ["Ga", 0.5, 0.0, 0.3793], ["Ga", 0.6667, 0.3333, 0.3793], ["Ga", 0.8333, 0.6667, 0.3793], ["Ga", 0.8333, 0.1667, 0.3793], ["N", 0.1667, 0.6667, 0.3656], ["N", 0.3333, 1.0, 0.3656], ["N", 0.1667, 0.1667, 0.3656], ["N", 0.3333, 0.5, 0.3656], ["N", 0.5, 0.8333, 0.3656], ["N", 0.5, 0.3333, 0.3656], ["N", 0.6667, 0.6667, 0.3656], ["N", 0.8333, 1.0, 0.3656], ["N", 0.6667, 0.1667, 0.3656], ["N", 0.8333, 0.5, 0.3656], ["N", 0.0, 0.8333, 0.3656], ["N", 1.0, 0.3333, 0.3656], ["H", 0.3333, 1.0, 0.3437], ["H", 0.1667, 0.1667, 0.3437], ["H", 0.3333, 0.5, 0.3437], ["H", 0.5, 0.8333, 0.3437], ["H", 0.6667, 0.6667, 0.3437], ["H", 0.6667, 0.1667, 0.3437], ["H", 0.8333, 0.5, 0.3437], ["H", 0.0, 0.8333, 0.3437], ["H", 1.0, 0.3333, 0.3437], ["Ga", 0.0083, 0.5032, 0.9986], ["Ga", 0.1666, 0.8326, 0.0004], ["Ga", 0.0033, 0.0011, 0.9994], ["Ga", 0.172, 0.3345, 0.9986], ["Ga", 0.3359, 0.6682, 0.9991], ["Ga", 0.3358, 0.1647, 0.0005], ["Ga", 0.5005, 0.5026, 0.0004], ["Ga", 0.6734, 0.8351, 0.9992], ["Ga", 0.5001, 0.9997, 0.0008], ["Ga", 0.6751, 0.3366, 0.0032], ["Ga", 0.8361, 0.6651, 0.0009], ["Ga", 0.8343, 0.1691, 0.0003], ["N", 0.1709, 0.6682, 0.0134], ["N", 0.3338, 0.9985, 0.0145], ["N", 0.1698, 0.1672, 0.0129], ["N", 0.3345, 0.5023, 0.0138], ["N", 0.5047, 0.8332, 0.0126], ["N", 0.5018, 0.3348, 0.0135], ["N", 0.668, 0.6671, 0.0137], ["N", 0.8367, 0.0025, 0.0137], ["N", 0.665, 0.1643, 0.0151], ["N", 0.8451, 0.5049, 0.0148], ["N", 0.0025, 0.8345, 0.0142], ["N", 0.0053, 0.3357, 0.0127], ["Ga", 0.167, 0.6665, 0.0554], ["Ga", 0.3333, 0.9997, 0.056], ["Ga", 0.1667, 0.1667, 0.0552], ["Ga", 0.3331, 0.5002, 0.0555], ["Ga", 0.5008, 0.8329, 0.0552], ["Ga", 0.4997, 0.3335, 0.0557], ["Ga", 0.6668, 0.667, 0.0556], ["Ga", 0.8339, 0.0002, 0.0554], ["Ga", 0.6664, 0.1658, 0.0563], ["Ga", 0.8361, 0.5016, 0.0562], ["Ga", 0.0006, 0.8339, 0.0557], ["Ga", 0.0011, 0.3341, 0.055], ["N", 0.0, 0.5, 0.0695], ["N", 0.1667, 0.8333, 0.0695], ["N", 0.0, 0.0, 0.0695], ["N", 0.1667, 0.3333, 0.0695], ["N", 0.3333, 0.6667, 0.0695], ["N", 0.3333, 0.1667, 0.0695], ["N", 0.5, 0.5, 0.0695], ["N", 0.6667, 0.8333, 0.0695], ["N", 0.5, 0.0, 0.0695], ["N", 0.6667, 0.3333, 0.0695], ["N", 0.8333, 0.6667, 0.0695], ["N", 0.8333, 0.1667, 0.0695], ["Ga", 0.0, 0.5, 0.1115], ["Ga", 0.1667, 0.8333, 0.1115], ["Ga", 0.0, 0.0, 0.1115], ["Ga", 0.1667, 0.3333, 0.1115], ["Ga", 0.3333, 0.6667, 0.1115], ["Ga", 0.3333, 0.1667, 0.1115], ["Ga", 0.5, 0.5, 0.1115], ["Ga", 0.6667, 0.8333, 0.1115], ["Ga", 0.5, 0.0, 0.1115], ["Ga", 0.6667, 0.3333, 0.1115], ["Ga", 0.8333, 0.6667, 0.1115], ["Ga", 0.8333, 0.1667, 0.1115], ["N", 0.1667, 0.6667, 0.1252], ["N", 0.3333, 1.0, 0.1252], ["N", 0.1667, 0.1667, 0.1252], ["N", 0.3333, 0.5, 0.1252], ["N", 0.5, 0.8333, 0.1252], ["N", 0.5, 0.3333, 0.1252], ["N", 0.6667, 0.6667, 0.1252], ["N", 0.8333, 1.0, 0.1252], ["N", 0.6667, 0.1667, 0.1252], ["N", 0.8333, 0.5, 0.1252], ["N", 0.0, 0.8333, 0.1252], ["N", 1.0, 0.3333, 0.1252], ["Ga", 0.1667, 0.6667, 0.1673], ["Ga", 0.3333, 1.0, 0.1673], ["Ga", 0.1667, 0.1667, 0.1673], ["Ga", 0.3333, 0.5, 0.1673], ["Ga", 0.5, 0.8333, 0.1673], ["Ga", 0.5, 0.3333, 0.1673], ["Ga", 0.6667, 0.6667, 0.1673], ["Ga", 0.8333, 1.0, 0.1673], ["Ga", 0.6667, 0.1667, 0.1673], ["Ga", 0.8333, 0.5, 0.1673], ["Ga", 0.0, 0.8333, 0.1673], ["Ga", 1.0, 0.3333, 0.1673], ["N", 0.0, 0.5, 0.181], ["N", 0.1667, 0.8333, 0.181], ["N", 0.0, 0.0, 0.181], ["N", 0.1667, 0.3333, 0.181], ["N", 0.3333, 0.6667, 0.181], ["N", 0.3333, 0.1667, 0.181], ["N", 0.5, 0.5, 0.181], ["N", 0.6667, 0.8333, 0.181], ["N", 0.5, 0.0, 0.181], ["N", 0.6667, 0.3333, 0.181], ["N", 0.8333, 0.6667, 0.181], ["N", 0.8333, 0.1667, 0.181], ["Ga", 0.0, 0.5, 0.223], ["Ga", 0.1667, 0.8333, 0.223], ["Ga", 0.0, 0.0, 0.223], ["Ga", 0.1667, 0.3333, 0.223], ["Ga", 0.3333, 0.6667, 0.223], ["Ga", 0.3333, 0.1667, 0.223], ["Ga", 0.5, 0.5, 0.223], ["Ga", 0.6667, 0.8333, 0.223], ["Ga", 0.5, 0.0, 0.223], ["Ga", 0.6667, 0.3333, 0.223], ["Ga", 0.8333, 0.6667, 0.223], ["Ga", 0.8333, 0.1667, 0.223], ["N", 0.1667, 0.6667, 0.2368], ["N", 0.3333, 1.0, 0.2368], ["N", 0.1667, 0.1667, 0.2368], ["N", 0.3333, 0.5, 0.2368], ["N", 0.5, 0.8333, 0.2368], ["N", 0.5, 0.3333, 0.2368], ["N", 0.6667, 0.6667, 0.2368], ["N", 0.8333, 1.0, 0.2368], ["N", 0.6667, 0.1667, 0.2368], ["N", 0.8333, 0.5, 0.2368], ["N", 0.0, 0.8333, 0.2368], ["N", 1.0, 0.3333, 0.2368], ["H", 0.3333, 1.0, 0.2586], ["H", 0.1667, 0.1667, 0.2586], ["H", 0.3333, 0.5, 0.2586], ["H", 0.5, 0.8333, 0.2586], ["H", 0.6667, 0.6667, 0.2586], ["H", 0.6667, 0.1667, 0.2586], ["H", 0.8333, 0.5, 0.2586], ["H", 0.0, 0.8333, 0.2586], ["H", 1.0, 0.3333, 0.2586], ["O", 0.9862, 0.3653, 0.8661], ["Ge", 0.1427, 0.0044, 0.6522], ["O", 0.746, 0.5785, 0.739], ["Ge", 0.6658, 0.5586, 0.8208], ["O", 0.6905, 0.7294, 0.8243], ["O", 0.6736, 0.8577, 0.6409], ["O", 0.8571, 0.8074, 0.9101], ["O", 0.5017, 0.4616, 0.7039], ["O", 0.8594, 0.3085, 0.8053], ["O", 0.5847, 0.9402, 0.8908], ["O", 0.0221, 0.5009, 0.6428], ["O", 0.9946, 0.982, 0.96], ["O", 0.498, 0.4358, 0.8094], ["O", 0.3432, 0.929, 0.8483], ["Sm", 0.6229, 0.8109, 0.8632], ["O", 0.4857, 0.4946, 0.9604], ["O", 0.7497, 0.0719, 0.7648], ["Sm", 0.0223, 0.3243, 0.6662], ["O", 0.3201, 0.7386, 0.6422], ["Ge", 0.1655, 0.4276, 0.7232], ["O", 0.7022, 0.849, 0.9583], ["O", 0.9187, 0.6688, 0.8699], ["O", 0.3632, 0.434, 0.856], ["O", 0.8314, 0.6765, 0.9619], ["O", 0.7157, 0.2171, 0.8576], ["Sm", 0.5091, 0.0923, 0.8797], ["Ge", 0.6025, 0.4071, 0.7257], ["O", 0.1993, 0.4792, 0.8029], ["O", 0.46, 0.3526, 0.7518], ["Sm", 0.546, 0.6721, 0.7176], ["O", 0.513, 0.0151, 0.644], ["O", 0.1806, 0.3232, 0.6971], ["Ge", 0.3567, 0.1867, 0.7675], ["O", 0.4041, 0.386, 0.9119], ["O", 0.1113, 0.2361, 0.8358], ["O", 0.3055, 0.7729, 0.7939], ["Sm", 0.6593, 0.2166, 0.6743], ["O", 0.7069, 0.3712, 0.9656], ["O", 0.5588, 0.6919, 0.7652], ["Ge", 0.9969, 0.0533, 0.8387], ["O", 0.111, 0.9973, 0.8498], ["O", 0.0306, 0.3018, 0.7456], ["O", 0.1531, 0.6762, 0.9041], ["O", 0.0965, 0.6133, 0.8337], ["O", 0.303, 0.1494, 0.6401], ["O", 0.7185, 0.4373, 0.6919], ["Sm", 0.3178, 0.2298, 0.8314], ["Ge", 0.1481, 0.61, 0.7975], ["Ge", 0.7826, 0.635, 0.8937], ["O", 0.6602, 0.4839, 0.8559], ["O", 0.849, 0.6453, 0.6415], ["Ge", 0.8407, 0.7289, 0.7155], ["O", 0.982, 0.7034, 0.7071], ["O", 0.1687, 0.0321, 0.6895], ["O", 0.9246, 0.0793, 0.6814], ["O", 0.403, 0.7106, 0.8471], ["O", 0.1931, 0.336, 0.9594], ["O", 0.5325, 0.5007, 0.6446], ["Ge", 0.7756, 0.0071, 0.6604], ["O", 0.2986, 0.0459, 0.7427], ["Sm", 0.9043, 0.481, 0.7314], ["O", 0.5818, 0.9449, 0.8153], ["Sm", 0.8376, 0.3501, 0.9336], ["Sm", 0.664, 0.0125, 0.9342], ["O", 0.6768, 0.3101, 0.7438], ["Sm", 0.8493, 0.1029, 0.723], ["O", 0.1972, 0.3413, 0.6407], ["O", 0.6076, 0.1871, 0.9202], ["O", 0.8105, 0.1805, 0.9624], ["O", 0.7258, 0.6863, 0.6856], ["O", 0.7348, 0.479, 0.9115], ["O", 0.4623, 0.1985, 0.6949], ["Sm", 0.0144, 0.2555, 0.7927], ["Ge", 0.3256, 0.9805, 0.9458], ["O", 0.1847, 0.831, 0.9606], ["Sm", 0.2113, 0.5027, 0.8604], ["Ge", 0.8509, 0.8297, 0.9477], ["Sm", 0.8622, 0.4562, 0.8416], ["O", 0.4452, 0.7344, 0.689], ["O", 0.2396, 0.2309, 0.7843], ["Ge", 0.8493, 0.1926, 0.8722], ["O", 0.6118, 0.627, 0.8881], ["O", 0.3078, 0.9787, 0.9086], ["Ge", 0.1893, 0.6132, 0.935], ["O", 0.3227, 0.5379, 0.7383], ["O", 0.0964, 0.5162, 0.7027], ["Sm", 0.711, 0.8747, 0.7864], ["O", 0.2507, 0.512, 0.9132], ["O", 0.9975, 0.9983, 0.6373], ["O", 0.9275, 0.02, 0.8038], ["O", 0.6502, 0.0003, 0.6869], ["Sm", 0.1438, 0.8297, 0.8749], ["O", 0.4455, 0.2526, 0.8703], ["O", 0.8499, 0.0352, 0.8593], ["Sm", 0.5396, 0.3294, 0.938], ["Ge", 0.3194, 0.0389, 0.7054], ["Sm", 0.1179, 0.684, 0.6712], ["Ge", 0.4943, 0.4347, 0.8771], ["Sm", 0.6601, 0.1859, 0.7858], ["O", 0.6678, 0.3595, 0.6411], ["Ge", 0.6983, 0.5346, 0.6613], ["O", 0.4381, 0.1528, 0.7962], ["O", 0.8503, 0.1784, 0.9089], ["O", 0.0461, 0.5678, 0.7674], ["Sm", 0.3498, 0.3298, 0.671], ["O", 0.3257, 0.8937, 0.6909], ["O", 0.7934, 0.5344, 0.8057], ["Ge", 0.3342, 0.4552, 0.9391], ["O", 0.147, 0.8547, 0.6408], ["O", 0.8495, 0.2779, 0.7002], ["O", 0.0358, 0.5134, 0.9566], ["O", 0.4737, 0.9738, 0.9605], ["Ge", 0.4039, 0.8438, 0.8254], ["O", 0.8131, 0.8601, 0.7311], ["O", 0.3548, 0.1432, 0.9605], ["Ge", 0.4529, 0.8648, 0.6676], ["O", 0.8197, 0.1672, 0.6407], ["O", 0.3308, 0.6511, 0.9587], ["Sm", 0.389, 0.4959, 0.7795]]}, "structure_after_r2scan": {"lattice_angstrom": [[9.567, 5.524, 0.0], [-9.567, 5.524, 0.0], [0.0, 0.0, 46.584]], "sites_fractional": [["Ga", 0.9988, 0.4996, 0.6034], ["Ga", 0.1645, 0.8313, 0.6017], ["Ga", 0.9987, 0.0009, 0.5978], ["Ga", 0.1715, 0.3353, 0.6022], ["Ga", 0.3324, 0.6759, 0.6025], ["Ga", 0.3312, 0.1652, 0.6004], ["Ga", 0.5045, 0.5027, 0.604], ["Ga", 0.6661, 0.8321, 0.6001], ["Ga", 0.4973, 0.9993, 0.6035], ["Ga", 0.6668, 0.3365, 0.6028], ["Ga", 0.8357, 0.6657, 0.6023], ["Ga", 0.8266, 0.1632, 0.6006], ["N", 0.1619, 0.6649, 0.588], ["N", 0.332, 0.9978, 0.5885], ["N", 0.1681, 0.1698, 0.5867], ["N", 0.3388, 0.5085, 0.5903], ["N", 0.5012, 0.837, 0.588], ["N", 0.498, 0.3342, 0.5889], ["N", 0.6682, 0.6658, 0.5886], ["N", 0.8308, 0.0005, 0.5871], ["N", 0.6622, 0.1675, 0.5888], ["N", 0.8342, 0.4985, 0.5881], ["N", 0.9985, 0.8317, 0.5874], ["N", 0.999, 0.3309, 0.5897], ["Ga", 0.1656, 0.6661, 0.5465], ["Ga", 0.3334, 0.9993, 0.5466], ["Ga", 0.1675, 0.168, 0.5456], ["Ga", 0.335, 0.5019, 0.5475], ["Ga", 0.4997, 0.8341, 0.5465], ["Ga", 0.5002, 0.334, 0.5469], ["Ga", 0.667, 0.6659, 0.5467], ["Ga", 0.8325, 0.0002, 0.5456], ["Ga", 0.6653, 0.1669, 0.5468], ["Ga", 0.8339, 0.4997, 0.5468], ["Ga", 0.9996, 0.8319, 0.546], ["Ga", 0.0002, 0.3335, 0.5471], ["N", 0.0, 0.5, 0.5328], ["N", 0.1667, 0.8333, 0.5328], ["N", 0.0, 0.0, 0.5328], ["N", 0.1667, 0.3333, 0.5328], ["N", 0.3333, 0.6667, 0.5328], ["N", 0.3333, 0.1667, 0.5328], ["N", 0.5, 0.5, 0.5328], ["N", 0.6667, 0.8333, 0.5328], ["N", 0.5, 0.0, 0.5328], ["N", 0.6667, 0.3333, 0.5328], ["N", 0.8333, 0.6667, 0.5328], ["N", 0.8333, 0.1667, 0.5328], ["Ga", 0.0, 0.5, 0.4908], ["Ga", 0.1667, 0.8333, 0.4908], ["Ga", 0.0, 0.0, 0.4908], ["Ga", 0.1667, 0.3333, 0.4908], ["Ga", 0.3333, 0.6667, 0.4908], ["Ga", 0.3333, 0.1667, 0.4908], ["Ga", 0.5, 0.5, 0.4908], ["Ga", 0.6667, 0.8333, 0.4908], ["Ga", 0.5, 0.0, 0.4908], ["Ga", 0.6667, 0.3333, 0.4908], ["Ga", 0.8333, 0.6667, 0.4908], ["Ga", 0.8333, 0.1667, 0.4908], ["N", 0.1667, 0.6667, 0.4771], ["N", 0.3333, 1.0, 0.4771], ["N", 0.1667, 0.1667, 0.4771], ["N", 0.3333, 0.5, 0.4771], ["N", 0.5, 0.8333, 0.4771], ["N", 0.5, 0.3333, 0.4771], ["N", 0.6667, 0.6667, 0.4771], ["N", 0.8333, 1.0, 0.4771], ["N", 0.6667, 0.1667, 0.4771], ["N", 0.8333, 0.5, 0.4771], ["N", 0.0, 0.8333, 0.4771], ["N", 1.0, 0.3333, 0.4771], ["Ga", 0.1667, 0.6667, 0.435], ["Ga", 0.3333, 1.0, 0.435], ["Ga", 0.1667, 0.1667, 0.435], ["Ga", 0.3333, 0.5, 0.435], ["Ga", 0.5, 0.8333, 0.435], ["Ga", 0.5, 0.3333, 0.435], ["Ga", 0.6667, 0.6667, 0.435], ["Ga", 0.8333, 1.0, 0.435], ["Ga", 0.6667, 0.1667, 0.435], ["Ga", 0.8333, 0.5, 0.435], ["Ga", 0.0, 0.8333, 0.435], ["Ga", 1.0, 0.3333, 0.435], ["N", 0.0, 0.5, 0.4213], ["N", 0.1667, 0.8333, 0.4213], ["N", 0.0, 0.0, 0.4213], ["N", 0.1667, 0.3333, 0.4213], ["N", 0.3333, 0.6667, 0.4213], ["N", 0.3333, 0.1667, 0.4213], ["N", 0.5, 0.5, 0.4213], ["N", 0.6667, 0.8333, 0.4213], ["N", 0.5, 0.0, 0.4213], ["N", 0.6667, 0.3333, 0.4213], ["N", 0.8333, 0.6667, 0.4213], ["N", 0.8333, 0.1667, 0.4213], ["Ga", 0.0, 0.5, 0.3793], ["Ga", 0.1667, 0.8333, 0.3793], ["Ga", 0.0, 0.0, 0.3793], ["Ga", 0.1667, 0.3333, 0.3793], ["Ga", 0.3333, 0.6667, 0.3793], ["Ga", 0.3333, 0.1667, 0.3793], ["Ga", 0.5, 0.5, 0.3793], ["Ga", 0.6667, 0.8333, 0.3793], ["Ga", 0.5, 0.0, 0.3793], ["Ga", 0.6667, 0.3333, 0.3793], ["Ga", 0.8333, 0.6667, 0.3793], ["Ga", 0.8333, 0.1667, 0.3793], ["N", 0.1667, 0.6667, 0.3656], ["N", 0.3333, 1.0, 0.3656], ["N", 0.1667, 0.1667, 0.3656], ["N", 0.3333, 0.5, 0.3656], ["N", 0.5, 0.8333, 0.3656], ["N", 0.5, 0.3333, 0.3656], ["N", 0.6667, 0.6667, 0.3656], ["N", 0.8333, 1.0, 0.3656], ["N", 0.6667, 0.1667, 0.3656], ["N", 0.8333, 0.5, 0.3656], ["N", 0.0, 0.8333, 0.3656], ["N", 1.0, 0.3333, 0.3656], ["H", 0.3333, 1.0, 0.3437], ["H", 0.1667, 0.1667, 0.3437], ["H", 0.3333, 0.5, 0.3437], ["H", 0.5, 0.8333, 0.3437], ["H", 0.6667, 0.6667, 0.3437], ["H", 0.6667, 0.1667, 0.3437], ["H", 0.8333, 0.5, 0.3437], ["H", 0.0, 0.8333, 0.3437], ["H", 1.0, 0.3333, 0.3437], ["Ga", 0.0043, 0.4988, 0.0012], ["Ga", 0.1636, 0.8261, 0.0012], ["Ga", 0.0013, 0.0003, 0.9997], ["Ga", 0.1702, 0.3342, 0.9981], ["Ga", 0.334, 0.6654, 0.0007], ["Ga", 0.3305, 0.1595, 0.0007], ["Ga", 0.4976, 0.5006, 0.9999], ["Ga", 0.6715, 0.833, 0.9998], ["Ga", 0.4986, 0.9975, 0.0015], ["Ga", 0.6658, 0.3333, 0.0016], ["Ga", 0.833, 0.6606, 0.0006], ["Ga", 0.8327, 0.1715, 0.0004], ["N", 0.1691, 0.6652, 0.0148], ["N", 0.3302, 0.994, 0.0145], ["N", 0.1672, 0.166, 0.0129], ["N", 0.3326, 0.5001, 0.0144], ["N", 0.5034, 0.8315, 0.0131], ["N", 0.4941, 0.3308, 0.0137], ["N", 0.6669, 0.6648, 0.0137], ["N", 0.8347, 0.0027, 0.0135], ["N", 0.6614, 0.1645, 0.015], ["N", 0.8378, 0.4988, 0.0147], ["N", 0.0007, 0.8317, 0.0139], ["N", 0.0046, 0.3329, 0.0138], ["Ga", 0.167, 0.6664, 0.0562], ["Ga", 0.3329, 0.9994, 0.0562], ["Ga", 0.1665, 0.1671, 0.0552], ["Ga", 0.3328, 0.4995, 0.0557], ["Ga", 0.5007, 0.8328, 0.0556], ["Ga", 0.4989, 0.3333, 0.0556], ["Ga", 0.6664, 0.6663, 0.0556], ["Ga", 0.8336, 0.0007, 0.0554], ["Ga", 0.6662, 0.1665, 0.0562], ["Ga", 0.8343, 0.5003, 0.0561], ["Ga", 0.0002, 0.8334, 0.0557], ["Ga", 0.0012, 0.3333, 0.0555], ["N", 0.0, 0.5, 0.0695], ["N", 0.1667, 0.8333, 0.0695], ["N", 0.0, 0.0, 0.0695], ["N", 0.1667, 0.3333, 0.0695], ["N", 0.3333, 0.6667, 0.0695], ["N", 0.3333, 0.1667, 0.0695], ["N", 0.5, 0.5, 0.0695], ["N", 0.6667, 0.8333, 0.0695], ["N", 0.5, 0.0, 0.0695], ["N", 0.6667, 0.3333, 0.0695], ["N", 0.8333, 0.6667, 0.0695], ["N", 0.8333, 0.1667, 0.0695], ["Ga", 0.0, 0.5, 0.1115], ["Ga", 0.1667, 0.8333, 0.1115], ["Ga", 0.0, 0.0, 0.1115], ["Ga", 0.1667, 0.3333, 0.1115], ["Ga", 0.3333, 0.6667, 0.1115], ["Ga", 0.3333, 0.1667, 0.1115], ["Ga", 0.5, 0.5, 0.1115], ["Ga", 0.6667, 0.8333, 0.1115], ["Ga", 0.5, 0.0, 0.1115], ["Ga", 0.6667, 0.3333, 0.1115], ["Ga", 0.8333, 0.6667, 0.1115], ["Ga", 0.8333, 0.1667, 0.1115], ["N", 0.1667, 0.6667, 0.1252], ["N", 0.3333, 1.0, 0.1252], ["N", 0.1667, 0.1667, 0.1252], ["N", 0.3333, 0.5, 0.1252], ["N", 0.5, 0.8333, 0.1252], ["N", 0.5, 0.3333, 0.1252], ["N", 0.6667, 0.6667, 0.1252], ["N", 0.8333, 1.0, 0.1252], ["N", 0.6667, 0.1667, 0.1252], ["N", 0.8333, 0.5, 0.1252], ["N", 0.0, 0.8333, 0.1252], ["N", 1.0, 0.3333, 0.1252], ["Ga", 0.1667, 0.6667, 0.1673], ["Ga", 0.3333, 1.0, 0.1673], ["Ga", 0.1667, 0.1667, 0.1673], ["Ga", 0.3333, 0.5, 0.1673], ["Ga", 0.5, 0.8333, 0.1673], ["Ga", 0.5, 0.3333, 0.1673], ["Ga", 0.6667, 0.6667, 0.1673], ["Ga", 0.8333, 1.0, 0.1673], ["Ga", 0.6667, 0.1667, 0.1673], ["Ga", 0.8333, 0.5, 0.1673], ["Ga", 0.0, 0.8333, 0.1673], ["Ga", 1.0, 0.3333, 0.1673], ["N", 0.0, 0.5, 0.181], ["N", 0.1667, 0.8333, 0.181], ["N", 0.0, 0.0, 0.181], ["N", 0.1667, 0.3333, 0.181], ["N", 0.3333, 0.6667, 0.181], ["N", 0.3333, 0.1667, 0.181], ["N", 0.5, 0.5, 0.181], ["N", 0.6667, 0.8333, 0.181], ["N", 0.5, 0.0, 0.181], ["N", 0.6667, 0.3333, 0.181], ["N", 0.8333, 0.6667, 0.181], ["N", 0.8333, 0.1667, 0.181], ["Ga", 0.0, 0.5, 0.223], ["Ga", 0.1667, 0.8333, 0.223], ["Ga", 0.0, 0.0, 0.223], ["Ga", 0.1667, 0.3333, 0.223], ["Ga", 0.3333, 0.6667, 0.223], ["Ga", 0.3333, 0.1667, 0.223], ["Ga", 0.5, 0.5, 0.223], ["Ga", 0.6667, 0.8333, 0.223], ["Ga", 0.5, 0.0, 0.223], ["Ga", 0.6667, 0.3333, 0.223], ["Ga", 0.8333, 0.6667, 0.223], ["Ga", 0.8333, 0.1667, 0.223], ["N", 0.1667, 0.6667, 0.2368], ["N", 0.3333, 1.0, 0.2368], ["N", 0.1667, 0.1667, 0.2368], ["N", 0.3333, 0.5, 0.2368], ["N", 0.5, 0.8333, 0.2368], ["N", 0.5, 0.3333, 0.2368], ["N", 0.6667, 0.6667, 0.2368], ["N", 0.8333, 1.0, 0.2368], ["N", 0.6667, 0.1667, 0.2368], ["N", 0.8333, 0.5, 0.2368], ["N", 0.0, 0.8333, 0.2368], ["N", 1.0, 0.3333, 0.2368], ["H", 0.3333, 1.0, 0.2586], ["H", 0.1667, 0.1667, 0.2586], ["H", 0.3333, 0.5, 0.2586], ["H", 0.5, 0.8333, 0.2586], ["H", 0.6667, 0.6667, 0.2586], ["H", 0.6667, 0.1667, 0.2586], ["H", 0.8333, 0.5, 0.2586], ["H", 0.0, 0.8333, 0.2586], ["H", 1.0, 0.3333, 0.2586], ["O", 0.9815, 0.3674, 0.8598], ["Ge", 0.1372, 0.9993, 0.6518], ["O", 0.7262, 0.5693, 0.7403], ["Ge", 0.636, 0.538, 0.8159], ["O", 0.6323, 0.6969, 0.8163], ["O", 0.6593, 0.8348, 0.6395], ["O", 0.8524, 0.8149, 0.911], ["O", 0.495, 0.4719, 0.7031], ["O", 0.835, 0.3096, 0.8005], ["O", 0.5927, 0.9544, 0.8895], ["O", 0.0182, 0.4988, 0.6428], ["O", 0.995, 0.9833, 0.9604], ["O", 0.4759, 0.4179, 0.8007], ["O", 0.3289, 0.9441, 0.8452], ["Sm", 0.632, 0.8365, 0.8568], ["O", 0.477, 0.505, 0.9605], ["O", 0.7917, 0.0683, 0.7666], ["Sm", 0.0034, 0.3113, 0.6656], ["O", 0.3192, 0.754, 0.6372], ["Ge", 0.1612, 0.4258, 0.7244], ["O", 0.7026, 0.8487, 0.9593], ["O", 0.8921, 0.6713, 0.8665], ["O", 0.3736, 0.4466, 0.8506], ["O", 0.8386, 0.6778, 0.9615], ["O", 0.7131, 0.2277, 0.8576], ["Sm", 0.5027, 0.0964, 0.8794], ["Ge", 0.5827, 0.4013, 0.7254], ["O", 0.1832, 0.4834, 0.8061], ["O", 0.4266, 0.3341, 0.7475], ["Sm", 0.5297, 0.6894, 0.711], ["O", 0.5093, 0.0174, 0.6436], ["O", 0.1476, 0.2914, 0.7016], ["Ge", 0.341, 0.1799, 0.7675], ["O", 0.396, 0.4411, 0.9097], ["O", 0.1188, 0.2401, 0.8391], ["O", 0.3115, 0.7655, 0.7941], ["Sm", 0.645, 0.2039, 0.6776], ["O", 0.6688, 0.3758, 0.9645], ["O", 0.5568, 0.7322, 0.7581], ["Ge", 0.0013, 0.0616, 0.8452], ["O", 0.1088, 0.0012, 0.8565], ["O", 0.0367, 0.3268, 0.7506], ["O", 0.0811, 0.6564, 0.9094], ["O", 0.0931, 0.6365, 0.8357], ["O", 0.3004, 0.1422, 0.64], ["O", 0.7049, 0.4335, 0.6924], ["Sm", 0.3223, 0.2282, 0.8312], ["Ge", 0.1413, 0.6189, 0.8001], ["Ge", 0.7763, 0.6494, 0.8937], ["O", 0.6223, 0.4501, 0.849], ["O", 0.8403, 0.6443, 0.6412], ["Ge", 0.8354, 0.7129, 0.7162], ["O", 0.9726, 0.6816, 0.7092], ["O", 0.1572, 0.032, 0.6893], ["O", 0.8963, 0.0407, 0.6812], ["O", 0.3907, 0.725, 0.8496], ["O", 0.1941, 0.3435, 0.9591], ["O", 0.5284, 0.497, 0.6445], ["Ge", 0.7518, 0.9807, 0.6603], ["O", 0.2784, 0.0331, 0.7432], ["Sm", 0.891, 0.4623, 0.7365], ["O", 0.5737, 0.9593, 0.818], ["Sm", 0.8249, 0.3795, 0.9337], ["Sm", 0.6739, 0.0254, 0.9342], ["O", 0.6517, 0.294, 0.7416], ["Sm", 0.9176, 0.1092, 0.7253], ["O", 0.1919, 0.3414, 0.6412], ["O", 0.5936, 0.1865, 0.9214], ["O", 0.8093, 0.2029, 0.9636], ["O", 0.7272, 0.6896, 0.6863], ["O", 0.7061, 0.4849, 0.9089], ["O", 0.4469, 0.2009, 0.696], ["Sm", 0.0001, 0.2483, 0.7966], ["Ge", 0.3272, 0.9715, 0.946], ["O", 0.19, 0.8103, 0.9605], ["Sm", 0.2121, 0.5015, 0.8634], ["Ge", 0.8504, 0.8304, 0.9487], ["Sm", 0.8457, 0.4611, 0.8386], ["O", 0.3649, 0.701, 0.6861], ["O", 0.2082, 0.1922, 0.7856], ["Ge", 0.8473, 0.2082, 0.8731], ["O", 0.6184, 0.6421, 0.8809], ["O", 0.3041, 0.9564, 0.9093], ["Ge", 0.1648, 0.6324, 0.939], ["O", 0.321, 0.5415, 0.7372], ["O", 0.0768, 0.4952, 0.7037], ["Sm", 0.7585, 0.8544, 0.7791], ["O", 0.2256, 0.5349, 0.9152], ["O", 0.9999, 0.008, 0.6369], ["O", 0.9113, 0.0029, 0.8128], ["O", 0.6108, 0.9451, 0.6855], ["Sm", 0.127, 0.8149, 0.8737], ["O", 0.4319, 0.2653, 0.8805], ["O", 0.8567, 0.0524, 0.8648], ["Sm", 0.4934, 0.3206, 0.9342], ["Ge", 0.3059, 0.0401, 0.7064], ["Sm", 0.1277, 0.6788, 0.674], ["Ge", 0.4918, 0.4507, 0.8763], ["Sm", 0.6415, 0.1475, 0.7824], ["O", 0.6687, 0.3545, 0.642], ["Ge", 0.6932, 0.53, 0.6611], ["O", 0.4323, 0.1469, 0.7944], ["O", 0.8562, 0.2122, 0.9096], ["O", 0.0391, 0.5886, 0.7708], ["Sm", 0.3381, 0.3223, 0.6723], ["O", 0.3266, 0.9074, 0.6906], ["O", 0.788, 0.558, 0.8021], ["Ge", 0.3252, 0.4902, 0.9409], ["O", 0.1365, 0.8473, 0.6414], ["O", 0.8373, 0.2439, 0.7034], ["O", 0.0235, 0.5163, 0.9613], ["O", 0.4747, 0.9712, 0.9614], ["Ge", 0.3951, 0.8539, 0.8261], ["O", 0.8577, 0.8631, 0.7346], ["O", 0.3314, 0.1225, 0.9605], ["Ge", 0.4365, 0.8602, 0.6659], ["O", 0.8006, 0.1445, 0.6414], ["O", 0.3183, 0.6472, 0.9602], ["Sm", 0.3954, 0.5489, 0.7821]]}, "definitions": "The barrier for holes is the channel's valence edge less the insulator's, and that for electrons is the insulator's conduction edge less the channel's. By our own rule, the glass's valence edge passes over one filled level for every 20 anions, which in oxides usually puts it 0.2 to 0.7 eV under the highest, and with nitrogen can put it further. Its conduction edge passes over up to as many empty levels that are spread over fewer than ten atoms.", "run_times": ["r²SCAN and HSE06 on the channel's crystal in our DFT code (4 atoms): 11 s on 16 vCPUs (Intel Xeon).", "melt, quench and vibrations of the glass with PET-MAD, 6 runs (99 atoms): 1,603 to 1,769 s each on 4 vCPUs (AMD EPYC).", "r²SCAN relaxation of the glass in our DFT code, 6 runs (99 atoms): 178 to 341 s each on 16 vCPUs (AMD EPYC, Intel Xeon).", "levels of the glass in our DFT code, once with HSE06 and twice with dielectric-dependent PBE0, 6 runs (99 atoms): 287 to 642 s each on 16 vCPUs (AMD EPYC, Intel Xeon).", "melt and quench of the insulator on the channel with PET-MAD, 10 runs (287 atoms): 807 to 1,542 s each on 16 vCPUs (AMD EPYC, Intel Xeon).", "r²SCAN relaxation of the stack in our DFT code, 10 runs (377 atoms): 390 to 853 s each on 16 vCPUs (AMD EPYC, Intel Xeon)."]}